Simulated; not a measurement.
{"formula": "Y2NiGa8", "space_group": "P4/mmm", "property": "orbital make-up of the electronic states", "method": {"name": "r²SCAN, with Löwdin's projections of the states", "program": "our DFT code", "known_error": "In our tests on 61 crystals, our DFT code and VASP agreed within 0.05 eV on a centre and 1 point on a share nine times in ten, but another choice of orbitals often changes a share by 10 to 60% of itself, and typically moves a centre by 0.1 eV, or by 0.3 for an early metal's d and 0.7 for a metal's p."}, "notes": ["Our DFT code projects the states on free atoms' orbitals, made orthogonal by Löwdin's method, and our own script averages over energy, so counts and shares are approximate.", "A shell's centre is the mean energy of the middle 80% of its filled states, over all its element's atoms, and its marks are the means around their 10% and 90% points. Its count includes its share of the bonds, so a formally empty shell has one too.", "Energies are from the Fermi level, and states are counted down to −12 eV, or −17 for Y 4d, Ga 4s and Ga 4p. A shell may have gaps between its marks, so its centre is a mean and needn't be a level. Weight in a distant band can pull a mark far out, and the centre too.", "Densities of states are of both spins, and are converged to about 5%, except beside narrow peaks and in dips. Those at the Fermi level are averaged over about 0.1 eV, so beside a steep edge they take in its tail.", "The rest of the states lies in shells that aren't named, such as most elements' outer s, or in no orbital, as between the atoms. Most metals' empty p shells aren't projected on, so their neighbours' counts and shares take in part of that weight.", "The d shell of Y is wide enough to take in part of the neighbours' states, so its weight in the filled states and at the Fermi level can be too high."], "structure": {"cell": {"a": 4.228, "c": 10.987}, "sites": [["Y", "2g", 0, 0, 0.3075], ["Ni", "1a", 0, 0, 0], ["Ga", "2e", 0, 0.5, 0.5], ["Ga", "2h", 0.5, 0.5, 0.2992], ["Ga", "4i", 0, 0.5, 0.1174]], "relaxed_in": "r²SCAN", "starting_structure": "a calculated one from the Alexandria database"}, "values": {"filled_shells": {"Y 4d": {"electrons_per_atom": 2.5, "centre_eV": -2.9, "lower_mark_eV": -7.0, "upper_mark_eV": -0.6}, "Ni 3d": {"electrons_per_atom": 8.8, "centre_eV": -2.59, "lower_mark_eV": -3.8, "upper_mark_eV": -1.5}, "Ga 4s": {"electrons_per_atom": 1.1, "centre_eV": -6.45, "lower_mark_eV": -9.6, "upper_mark_eV": -2.5}, "Ga 4p": {"electrons_per_atom": 2.0, "centre_eV": -3.59, "lower_mark_eV": -8.3, "upper_mark_eV": -0.9}}, "states_at_the_fermi_level_per_eV_per_atom": 0.32, "mean_states_per_eV_per_atom_in_ranges_from_the_fermi_level": {"−1.5 to 0 eV": 0.35, "−0.3 to 0 eV": 0.35, "0 to 0.3 eV": 0.34, "0 to 1.5 eV": 0.36}, "shares_at_the_fermi_level_percent": {"Ga 4p": 49, "Y 4d": 22, "Ga 4s": 16, "Ni 3d": 10, "the rest": 3}, "states_at_the_fermi_level_per_eV_per_atom_of_its_element": {"Y 4d": 0.38, "Ni 3d": 0.37, "Ga 4s": 0.069, "Ga 4p": 0.21}}, "ground_state": {"method": "r²SCAN", "program": "our DFT code", "energy_above_hull_meV_per_atom": 35, "magnetic_order": "none"}, "notes_on_the_results": {"notes": ["Within 1.5 eV of the Fermi level the density of states, per eV and atom and averaged over about 0.1 eV, is highest (0.59) at the lower end of that range. Within 1.5 eV of the Fermi level it is lowest (0.29) at −0.40 eV."]}, "run_times": {"this_property": ["Our DFT code, r²SCAN single point with density of states (11 atoms, 324 k-points, 1,536-point k-mesh for the density of states): 21 s on 16 vCPUs (AMD EPYC)."]}}